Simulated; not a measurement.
{"formula": "BaAl(BO3)F2", "space_group": "P-62c", "property": "large polarons", "method": {"name": "r²SCAN, by Fröhlich's model and Feynman's solution of it, from the band masses, the Born charges and the vibrations at Γ", "program": "dft", "known_error": "In our tests on six simple semiconductors and halides, the electrons' coupling lay within 20% of the value that follows from measurements in five (listed by Devreese, arXiv:cond-mat/0004497) and was half of it in CuCl (whose measured phonon we took from memory), and holes, edges of d or f bands and compounds of Pb, Bi or Po weren't tested."}, "notes": ["Masses are in electron masses, at the polar phonons' energy from each band edge, and α is the Fröhlich coupling. The model leaves out short-range forces, which can trap a carrier whatever its α.", "The remaining notes are on the crystal's structure and ground state.", "The gap in r²SCAN is typically 20 to 30% too narrow, by our tests."], "values": {"electron_frohlich_coupling": 3.17, "electron_polaron_binding_meV": 164, "electron_polaron_mass_m_e": 0.9, "hole_frohlich_coupling": 13.0, "hole_polaron_binding_meV": null, "hole_polaron_mass_m_e": null, "mean_longitudinal_polar_phonon_meV": 49}, "structure": {"cell": {"a": 4.887, "c": 9.372}, "sites": [["Ba", "2a", 0, 0, 0], ["Al", "2c", "1/3", "2/3", 0.25], ["B", "2d", "2/3", "1/3", 0.25], ["O", "6h", 0.3829, 0.0555, 0.25], ["F", "4f", "1/3", "2/3", 0.0538]], "relaxed_in": "r²SCAN", "starting_structure": "a calculated one from the Materials Project"}, "ground_state": {"method": "r²SCAN", "program": "dft", "energy_above_hull_meV_per_atom": 0, "magnetic_order": "none"}, "notes_on_the_results": {"notes": ["ε∞ is 2.67 and ε₀ is 8.90, and 1/ε∞ − 1/ε₀, as a mean over directions, is 0.262. The longitudinal polar modes that screen most lie between 21 and 168 meV. One mean stands for them only roughly.", "Electrons, at Γ: the conductivity mass is 0.46, and α uses ⟨√m⟩² = 0.46. Summed over the polar modes, α is 3.17, and with a mean phonon of 49 meV the length √(ħ/2mω) is 13.0 Å. The polaron is bound by 164 meV, and its mass is 0.90.", "Holes, at H: the conductivity mass is 6.6, and α uses ⟨√m⟩² = 7.5, over 2 bands. Summed over the polar modes, α is 12.98, and with a mean phonon of 49 meV the length √(ħ/2mω) is 3.2 Å. The polaron is bound by 1010 meV, and its mass is 15000. With the band's anisotropy, the coupling is taken to add to the polaron's mass as α = 18.94 would in a round band. The bands' mixing, which is left out, would make the polaron heavier. By direction and band, the masses run from about 3.4 to 260 or more, so one mass stands for them only roughly. The polaron's binding and mass count as no value, since so strongly coupled a carrier may well trap itself and hop, which a large polaron's model doesn't describe. Another valley at Γ, 0.14 eV further from the gap, is left out."]}, "run_times": {"this_property": ["r²SCAN DFPT Γ-point phonons, permittivity and Born charges with their ground state (16 atoms, 75 k-points, further k-points of its own for the field's response): 27 s on 16 vCPUs (AMD EPYC).", "r²SCAN single point with band energies, 5 runs (16 atoms, 75 k-points): from 8 s (bands at 1 k-point) to 24 s (bands at 57 k-points) on 4 vCPUs (AMD EPYC), summing to 90 s.", "Together these used 13 vCPU-minutes."]}}